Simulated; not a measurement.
{"formula": "CuHg2GaS4", "space_group": "I-4", "property": "point defect", "of": {"defect": "Mn on Cu's site"}, "method": {"name": "r²SCAN supercell at one k-point, searched from several starting structures in PBEsol, corrected for its size, and set against HSE06's band edges", "program": "VASP 6.6.1, with our DFT code for the band edges and the permittivity, and pydefect 0.10.1 for the correction", "known_error": "Twenty-nine levels of Ti to Cu, nearly all in tetrahedral semiconductors, were 0.2 eV from measured ones on average, but both in gaps of over 3.5 eV were 0.8 too high; formation energies were 0.5 eV off for Schottky and Frenkel pairs, nearly all in halides, and a like calculation of neutral oxygen vacancies was 0.8 eV off."}, "notes": ["Charges from +4 to 0 were calculated, in a supercell of 48 atoms whose images lie 10.5 Å apart. There, at one mean-value k-point, away from Γ, VASP relaxed 24 defect structures with PBEsol, and then, with r²SCAN, the best at each charge that the defect held. A relaxation stops, often at its first step in the second functional, once it is predicted to gain under 4 meV more in the first or 8 meV in the second, and that gain is counted. One that runs out of steps may have up to 50 meV left. The size correction (after Kumagai and Oba) uses a static permittivity of 16 to 21 by axis, from our DFT code's perturbation theory with r²SCAN. That functional gives this crystal a direct gap of only 0.18 eV, so the permittivity is a rough one, from a coarse k-mesh that avoids the points of high symmetry.", "Where Mn has a partly filled d or f shell, its levels are less sure, since r²SCAN misplaces such a shell.", "Only the nearest neighbours are listed, so longer bonds may be left out.", "The remaining notes are on the crystal's structure and ground state.", "r²SCAN puts Cu's and Ag's filled d levels too high, so such a compound's gap is typically 0.6 to 1.1 eV too narrow, and can close."], "caution": "Some of these results are doubtful; see the notes after them.", "values": {"host_band_gap_eV": 0.98, "stable_charges": [1, 0], "further_charges_may_be_stable": true, "transition_levels": [{"charges": "+1/0", "above_valence_band_eV": null, "below_conduction_band_eV": null}], "formation_energy_with_fermi_level_at_valence_band_top_eV": {"+1": -0.67, "0": null}, "formation_energy_with_fermi_level_in_mid_gap_eV": -0.18, "growth_for_these_energies": {"favours_the_defect": "most", "chemical_potentials_from_elements_at_0_K_eV": {"Mn": -1.76, "Cu": -0.48}, "in_equilibrium_with": ["the phases into which the crystal would decompose, in its place", "elemental Hg", "solid HgS from the Materials Project", "solid MnS from the Materials Project", "solid HgGa₂S₄ from the Materials Project"]}, "unpaired_electrons": {"+1": 5}}, "structure": {"cell": {"a": 5.661, "c": 10.972}, "sites": [["Cu", "2a", 0, 0, 0], ["Hg", "2b", 0, 0, 0.5], ["Hg", "2c", 0, 0.5, 0.25], ["Ga", "2d", 0, 0.5, 0.75], ["S", "8g", 0.2075, 0.2506, 0.8758]], "relaxed_in": "r²SCAN", "starting_structure": "a calculated one from the Alexandria database"}, "ground_state": {"method": "r²SCAN", "program": "our DFT code", "energy_above_hull_meV_per_atom": 17, "magnetic_order": "none"}, "notes_on_the_results": {"notes": ["Aligned by the mean electrostatic potential, HSE06's valence-band top lies 0.58 eV below r²SCAN's, and its conduction-band bottom 0.21 eV above r²SCAN's, whose gap is 0.19 eV with the supercell's settings. These values leave out spin–orbit coupling, which narrows the ground state's gap by 0.04 eV. Unless it is said below, a deep level stays put while those edges move, so its depth changes by that edge's shift.", "The level (+1/0) isn't given: a further electron may well be held like the one before it, but this method can't show how deeply. It isn't known whether the defect can turn negative.", "At a charge of +1, with five unpaired electrons and 96% of the atoms' spin on one Mn, it has 4 S at 2.41 Å, where Cu had 4 S at 2.29 Å.", "These energies put the crystal 17 meV per atom above its competing phases of other formulas, which is within the functional's error, so it is taken as level with them, which narrows the chemical potentials' range or fixes them.", "These further numbers aren't settled. A state at a charge of 0 isn't counted, since some of the charge is in a band. If it is counted, then by r²SCAN's own states, at +4, +3, +2, +1 and 0, (+1/0) lies 2.58 eV inside the conduction band. A level so far inside a band says little of the defect, since one of its two states is then far from the lowest at its charge. A carrier in a wide orbital is counted from its band edge there, and moves with it from r²SCAN to HSE06. The energy of so spread an electron depends on the cell. At its one k-point, the perfect crystal's lowest empty level lies 1.07 eV above the conduction-band bottom.", "These numbers aren't settled, and are only for information. With the Fermi level at the valence-band top, the formation energy came out at 0.31 eV or less at a charge of 0. A bound isn't a run's energy, but that of the next charge with a weakly bound carrier added.", "With the Fermi level at the valence-band top, the formation energy is 1.40 eV at a charge of +2. By these runs that charge is never stable, and in a larger cell the defect may not keep it.", "Elemental Mn is taken as antiferromagnetic, body-centred cubic δ-Mn. That came out below α-Mn, the real form at room temperature, in the collinear magnetic orders that we calculated. With the Fermi level less than 0.67 eV above the valence-band top its energy is below zero, so it would form until it had pushed the Fermi level back."]}, "run_times": {"this_property": ["Our DFT code, r²SCAN single point (8 atoms, 4×4×4 k-mesh): 7 s on 4 vCPUs (AMD EPYC).", "Our DFT code, HSE06 single point, 2 runs (8 atoms, 5×5×5 k-mesh): 52 to 75 s each on 16 vCPUs (AMD EPYC).", "Our DFT code, HSE06 single point with band energies (8 atoms, 5×5×5 k-mesh, bands at 3 k-points): 89 s on 16 vCPUs (AMD EPYC).", "Our DFT code, r²SCAN single point with band energies (8 atoms, 5×5×5 k-mesh, bands at 4 k-points): 8 s on 4 vCPUs (AMD EPYC).", "Our DFT code, r²SCAN DFPT permittivity and Born charges with their ground state (8 atoms, 4×4×4 k-mesh): 1.9 min on 16 vCPUs (AMD EPYC).", "Our DFT code, r²SCAN DFPT Γ-point phonons with their ground state (8 atoms, 4×4×4 k-mesh): 7.2 min on 16 vCPUs (AMD EPYC).", "pydefect, finite-size charge corrections, 22 runs: 2 to 3 s each on 4 vCPUs, summing to 50 s.", "Its runs, timed or not, include those on the perfect crystal, and any on an element, but not those behind its hull of competing phases."]}}